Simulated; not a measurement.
{"series": "The Σ35 (513)[11-2] symmetric tilt boundary in rock salt crystals", "what_changes": "the crystal", "about": "These values are gathered from the members' own records, and the series may have further members that aren't given here. A pair of members is compared in the methods that have both. The methods disagree on it if two put it in opposite orders, each by more than any stated margin, and it's otherwise too close to tell if one is within that margin. Signs are counted likewise. A percentage is null where the mean size is within the margin. Agreement between methods doesn't show that they're right.", "quantities": [{"quantity": "the boundary's energy, in J/m²"}, {"quantity": "the work of separation, in J/m²"}, {"quantity": "the excess volume, in Å³/Å²", "methods_and_checks": [{"for": ["HfN", "TaC", "TiC", "TiN", "ZrN"], "about": "DFT at 0 K in the DFT code, on the lowest form that a search with potentials found, but for any that was set aside. r²SCAN relaxed it, and PBEsol and RPBE are single points, scaled to their own bulk volumes. The boundary has the crystal's own composition. The parted faces keep the boundary's repeat, with no larger reconstruction, and may keep part of the boundary. A larger repeat or a further search may find a weaker cut. Our energies of conducting compounds' boundaries have no lab check, as we found no usable measurement."}, {"for": ["MgO"], "about": "DFT at 0 K in the DFT code, on the lowest form that a search with potentials found, but for any that was set aside. r²SCAN relaxed it, and HSE06 and PBEsol are single points, scaled to their own bulk volumes. The boundary has the crystal's own composition. The parted faces keep the boundary's repeat, or a small multiple of it, with no larger reconstruction, and may keep part of the boundary. A larger repeat or a further search may find a weaker cut. Too few measurements could be compared to pass or fail our energies of oxides' boundaries. The mean error of r²SCAN was 0.83 J/m² for 2 loosely measured polycrystals, MgO and Al₂O₃ (45% of their size). Two or three ordered boundaries stood for each."}], "members": [{"member": "HfN", "r²SCAN": 0.62}, {"member": "MgO", "r²SCAN": 0.72}, {"member": "TaC", "r²SCAN": 0.24}, {"member": "TiC", "r²SCAN": 0.24}, {"member": "TiN", "r²SCAN": 0.58}, {"member": "ZrN", "r²SCAN": 0.52}]}]}